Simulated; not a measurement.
{"formula": "NaPbAuS2", "space_group": "P2/c", "property": "electric field gradients and quadrupole couplings", "method": {"name": "r²SCAN+rVV10", "program": "dft", "known_error": "These runs use's own PAW data, which differ from the ground state's."}, "notes": ["The gradients are for atoms at rest. Vzz is the tensor's principal value of largest size. A coupling is the size of eQVzz/h, for the isotope's tabulated quadrupole moment Q (Stone, IAEA, INDC(NDS)-0833, 2021).", "Spin–orbit coupling is left out, which can move the gradients at and beside Pb and Au. In our tests it moved some heavy elements' by next to nothing, and Bi's in Bi₂Se₃ by over half.", "We haven't compared a gradient at Pb with measurement, so the known error doesn't cover it.", "The remaining notes are on the crystal's structure and ground state.", "Without spin–orbit coupling, the gap in r²SCAN+rVV10 of a compound of Pb, Bi or Po can be far wider than the real one, as it is in PbTe and Bi₂Te₃.", "With spin–orbit coupling a gap in r²SCAN+rVV10 is usually too narrow, so it needn't be nearer the real one than the gap without."], "caution": "Some of these results are doubtful; see the notes after them.", "structure": {"cell": {"a": 6.952, "b": 4.768, "c": 7.522, "beta": 101.72}, "sites": [["Na", "2e", 0, 0.4901, 0.25], ["Pb", "2f", 0.5, 0.8426, 0.25], ["Au", "2a", 0, 0, 0], ["S", "4g", 0.2785, 0.2741, 0.0484]], "relaxed_in": "r²SCAN+rVV10", "starting_structure": "a calculated one from the Alexandria database"}, "values": {"sites": {"Na": {"Vzz_1e21_V_per_m2": -0.34, "asymmetry": 0.8, "isotope": "23Na", "quadrupole_coupling_size_MHz": 0.843, "highest_NQR_line_MHz": 0.464}, "Pb": {"Vzz_1e21_V_per_m2": -10.1, "asymmetry": 0.94}, "Au": {"Vzz_1e21_V_per_m2": -59.3, "asymmetry": 0.12, "Vzz_axis": "towards a neighbouring S", "isotope": "197Au", "quadrupole_coupling_size_MHz": 785, "highest_NQR_line_MHz": 393}, "S": {"Vzz_1e21_V_per_m2": 6.92, "asymmetry": 0.55, "isotope": "33S", "quadrupole_coupling_size_MHz": 11.6, "highest_NQR_line_MHz": 6.09}}}, "ground_state": {"method": "r²SCAN+rVV10", "program": "dft", "energy_above_hull_meV_per_atom": 38, "magnetic_order": "none"}, "notes_on_the_results": {"notes": ["Among the atoms of Au, Vzz lies along 2 different directions.", "By Löwdin's projections in the DFT code, Au's d orbitals hold 9.68 electrons, and dxy + dx²−y² − (dxz + dyz)/2 − dz² is +0.26, with z along the axis of Vzz. These counts move charge from anions to cations, so they compare only between sites with like neighbours, and to about 0.03 electron. A positive imbalance makes Vzz more positive, but uneven p orbitals, which aren't counted, often outweigh it.", "The gradient at Au is less sure than the known error says. Those of linear gold(I) were 11 to 38% too small, and those of square-planar gold(III) up to 1.9 mm/s off, most of all where the measured one is near zero.", "Where the asymmetry is near 1, Vzz's sign and axis say little."]}, "run_times": {"this_property": ["r²SCAN+rVV10 single point with electric field gradients (10 atoms, 150 k-points): 16 s on 4 vCPUs (Intel Xeon).", "r²SCAN+rVV10 single point (10 atoms, 150 k-points): 41 s on 4 vCPUs (Intel Xeon).", "Together these used 3.8 vCPU-minutes."]}}